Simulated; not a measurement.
{"property": "XPS core-level shifts at a defect", "host": "zinc-blende GaAs", "formula": "GaAs", "space_group": "F-43m", "defect": "Be on a site of Ga next to Te on a site of As", "symbol": "Be_Ga–Te_As(0)", "charge": 0, "series": ["Core-level shifts of Be in zinc-blende GaAs", "Core-level shifts of Te in zinc-blende GaAs", "Core-level shifts of the host's atoms around a guest on a site of Ga next to Te on a site of As in zinc-blende GaAs"], "method": "Every value is calculated by DFT, and not measured, in the plane-wave PAW program VASP 6.6.1. The cell has 216 sites, on a lattice from r²SCAN in our DFT code, with one mean-value k-point, a cutoff of 410 eV, a finer grid for the density than usual and the PAW files As_GW, Be_GW, Ga_GW and Te_GW. The Ga that gets a hole has Ga_d_GW instead, whose d shell is in the valence, both with the hole and without, but not in the relaxation or the table of atoms. The start is the lowest state of this charge in an earlier search of many sites, shapes and spins, in r²SCAN and HSE06. Its relaxation is in the meta-GGA r²SCAN, as a closed shell. That state's bonds, charges and core levels are used to choose at most three atoms, within 5.5 Å of the defect. On that structure, r²SCAN, the screened hybrid HSE06 and the GGA PBEsol give each one's binding energy as the difference of two total energies (ΔSCF), without and with a whole core hole. Its electron leaves the cell, the valence electrons relax, and the atoms and the other core electrons are held. The hole has no spin, and there is no spin–orbit coupling. Such an energy holds a constant of the PAW file, so only its shift is given, from a reference in the same supercell. Our own code aligns each cell with the perfect one by its far atoms' core levels, and takes out the potential of a charged defect's images, as Kumagai and Oba's point charges (Phys. Rev. B 89, 195205) in the crystal's calculated static permittivity. Bader charges are from critic2, with the smooth valence density summed in the whole density's basins, so they can differ from all-electron ones. The warm-ups start from neutral atoms' density, which in a charged cell draws a harmless warning from VASP's mixer (BRMIX).", "definitions": "A positive shift is to a higher binding energy. It's that between two peaks of one sample, with one Fermi level, in the limit of few defects. A defect that moves the Fermi level also moves all the peaks together, which isn't counted. A charged defect's own potential is counted, with no screening by free carriers or by a nearby defect of the other sign. The initial-state part is from the Kohn–Sham core level in the ground state, and the screening part is the rest, which is negative where the electrons screen the hole better than at the reference. The final state is the one that an SCF with a closed shell reached, and there are no satellites, widths or intensities. Few atoms lie beside a dilute defect, so a shift doesn't show that its peak could be seen. A small v is a vacancy.", "lab_check": "This method missed its lab check, whose mark was a mean miss of 25%. On 36 shifts of a host's atom with one or two known bonds changed, r²SCAN's mean miss was 0.63 eV, or 56% of the measured shifts' mean size (59% in HSE06 and 52% in PBEsol). Of the 34 that were measured at 0.3 eV or more, it gave 33 the right sign and 1 almost no shift, but it gave the smaller shift of Si–H in silicon the wrong sign. All are lines of O, C, Si, Ge or As, so no metal's line was checked, and none was measured at a lone defect in a bulk crystal. They are of the same bond at a surface, at an interface or in a film, where its strain, screening and charge differ. Our shift was too large in 13 of the 14 where our defect was charged (mostly O–H), and too small in 15 of the 22 where it was neutral. On 6 shifts between two forms of a guest, mostly in heavily doped or implanted samples, r²SCAN's mean miss was 2.55 eV (89%), with every sign right. Most of that miss is from two shifts in SiO₂ between forms of opposite charge, which it made about 2.5 times too large.", "known_error": "In our tests in r²SCAN, a cell about twice as large moved 35 shifts at 16 charged defects by a mean 0.02 eV (1.5% of their mean size) and at most 0.08, and 12 shifts at 6 neutral ones by a mean 0.04 eV (6%) and at most 0.15, at a deep defect in silicon. A cutoff of 600 eV with harder PAW files for the light elements moved 20 shifts by a mean 0.01 eV (0.7%). Like atoms' core levels in the perfect cells differ by up to 0.04 eV, and mostly by under 0.01, so a shift of under 0.1 eV means little. Searching 61 defects again, with three times the random moves, found a lower state at 7 of their 183 stable charges (4%).", "notes": ["With one k-point, atoms that should be alike beside a deep defect in silicon can differ in their places and shifts, and the most shifted of them is the one given. This host's narrow gap probably gives it the same error.", "For Be 1s, r²SCAN's initial-state shifts are rough, and so are its screening parts. The whole shifts aren't affected."], "lines": [{"line": "Be 1s", "atom": "Be1", "which": "the defect's own Be", "neighbours_in_r²SCAN": "3 As at 2.26 Å and 1 Te at 2.51 Å", "Bader_charge_in_r²SCAN_e": 1.54, "against": "the line of Be_Ga(-1) in the same crystal", "note": "With the hole in the reference the far atoms feel only part of the charge that they do of a hole in the perfect crystal (69% in PBEsol). So some charge may have fallen towards that hole, or another final state may lie close by, and this shift is less sure.", "shift_eV": {"r²SCAN": 0.45, "HSE06": 0.46, "PBEsol": 0.42}, "agreement_between_methods": "The three methods agree on the sign. They span 0.04 eV, or 9% of their mean size.", "alignment_and_images_included_in_r²SCAN_eV": 0.2, "reference_sites_in_r²SCAN": [{"neighbours": "4 As at 2.29 to 2.30 Å", "Bader_charge_e": 1.54}]}, {"line": "Te 3d", "atom": "Te2", "which": "the defect's own Te", "neighbours_in_r²SCAN": "1 Be at 2.51 Å and 3 Ga at 2.67 Å", "Bader_charge_in_r²SCAN_e": -0.66, "against": "the line of Te_As(+1) in the same crystal", "shift_eV": {"r²SCAN": -0.34, "HSE06": -0.35, "PBEsol": -0.31}, "agreement_between_methods": "The three methods agree on the sign. They span 0.04 eV, or 12% of their mean size.", "parts_in_r²SCAN_eV": {"initial_state": -0.38, "screening": 0.04}, "alignment_and_images_included_in_r²SCAN_eV": -0.19, "reference_sites_in_r²SCAN": [{"neighbours": "4 Ga at 2.68 Å", "Bader_charge_e": -0.49}]}, {"line": "Ga 2p", "atom": "Ga7", "which": "the Ga whose bonds the defect changes most, or one of several such, which is on or near a site of its own, 2.7 Å from the nearest part of the defect", "neighbours_in_r²SCAN": "3 As at 2.43 Å and 1 Te at 2.67 Å", "Bader_charge_in_r²SCAN_e": 0.65, "against": "the line of Ga in the perfect crystal", "shift_eV": {"r²SCAN": 0.22, "HSE06": 0.23, "PBEsol": 0.2}, "agreement_between_methods": "The three methods agree on the sign. They span 0.03 eV, or 14% of their mean size.", "parts_in_r²SCAN_eV": {"initial_state": 0.23, "screening": -0.01}, "alignment_and_images_included_in_r²SCAN_eV": 0.01, "reference_sites_in_r²SCAN": [{"neighbours": "4 As at 2.45 Å", "Bader_charge_e": 0.67}]}], "structure_in_r²SCAN": {"shape": "One Be lies on a 4-fold site of Ga, with 3 As at 2.26 Å and 1 Te at 2.51 Å. One Te lies on a 4-fold site of As, with 1 Be at 2.51 Å and 3 Ga at 2.67 Å. Those two atoms are 2.51 Å apart.", "largest_force_eV_per_Å": 0.02, "triplet_above_the_closed_shell_at_this_structure_and_k_point_eV": 1.55, "nearest_and_most_shifted_atoms": {"columns": "atom, x, y and z (Å from the defect's middle), Bader charge (e), and initial-state shift (eV; As 3d, Be 1s, Ga 2p and Te 3d) from its own site in the perfect crystal, or for one of the defect's own atoms from its reference. The initial-state shifts of Ga are rough here, with the d shell frozen, which has moved them by up to 0.6 eV, or more than their size", "rows": ["Be1 0.725 -0.725 0.725 +1.54 +0.40", "Te2 -0.725 0.725 -0.725 -0.66 -0.38", "As3 -0.710 -1.963 1.963 -0.94 -0.26", "As4 1.963 -1.963 -0.710 -0.94 -0.26", "As5 1.963 0.711 1.963 -0.94 -0.26", "Ga6 -2.312 -0.723 -2.312 +0.65 +0.22", "Ga7 -2.312 2.313 0.724 +0.65 +0.22", "Ga8 0.724 2.313 -2.312 +0.65 +0.22", "Ga9 0.598 -3.426 3.426 +0.66 -0.09", "Ga10 3.426 -0.598 3.426 +0.66 -0.09", "Ga11 3.426 -3.426 0.598 +0.66 -0.09", "Ga12 3.425 -0.646 -2.165 +0.67 -0.02", "Ga13 -2.165 -3.425 0.646 +0.67 -0.02", "Ga14 -2.165 -0.646 3.425 +0.67 -0.02", "Ga15 0.646 -3.425 -2.165 +0.67 -0.02", "Ga16 0.647 2.165 3.425 +0.67 -0.02", "As17 -3.649 0.810 -3.649 -0.66 +0.10", "As18 -3.649 3.650 -0.809 -0.66 +0.10"]}, "references": {"Be_Ga(-1)": "One Be lies on a 4-fold site of Ga, with 4 As at 2.29 to 2.30 Å.", "Te_As(+1)": "One Te lies on a 4-fold site of As, with 4 Ga at 2.68 Å."}, "primitive_cell_Å": ["2.8340 -2.8341 0.0000", "-2.8340 0.0000 -2.8340", "2.8340 2.8341 0.0000"], "supercell_matrix": [[3, 6, 3], [3, 0, 3], [3, 0, -3]], "nearest_image_Å": 17}, "run_times": ["r²SCAN relaxation in VASP, with core levels and a triplet's single point, 3 runs (216 atoms): 887 to 1,361 s each on 16 vCPUs (AMD EPYC).", "r²SCAN relaxation of the perfect cell in VASP, with core levels (216 atoms): 655 s on 16 vCPUs (AMD EPYC).", "r²SCAN single point in VASP, and its Bader charges in critic2, 4 runs (216 atoms): 630 to 1,088 s each on 16 vCPUs (AMD EPYC, Intel Xeon).", "r²SCAN single points without a core hole and with each, in VASP, from a semilocal warm-up, 6 runs (216 atoms): 730 to 1,591 s each on 16 vCPUs (AMD EPYC, Intel Xeon).", "HSE06 single point without a core hole, in VASP, from a semilocal warm-up, 6 runs (216 atoms): 1,531 to 2,547 s each on 16 vCPUs (AMD EPYC, Intel Xeon).", "HSE06 single point with a core hole, in VASP, from a semilocal warm-up, 7 runs (216 atoms): 1,613 to 2,602 s each on 16 vCPUs (AMD EPYC, Intel Xeon).", "PBEsol single points without a core hole and with each, in VASP, from a semilocal warm-up, 6 runs (216 atoms): 399 to 630 s each on 16 vCPUs (AMD EPYC, Intel Xeon).", "PBEsol single point without a core hole, in VASP, from a semilocal warm-up (216 atoms): 140 s on 16 vCPUs (Intel Xeon)."]}